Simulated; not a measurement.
{"formula": "TlCuMn2Cl8", "space_group": "P-3", "property": "orbital make-up of the electronic states", "method": {"name": "r²SCAN+U+rVV10 (U = 1.7 eV on Mn), with Löwdin's projections of the states", "program": "our DFT code", "known_error": "In our tests on eleven compounds of Cr to Ni, VASP's U, which acts on other orbitals than our DFT code's, gave the d states 1 to 9 points more of the valence edge, in one made the lowest empty state another band's, and moved the d states' centre up by up to 0.4 eV and the anion's p down by up to 0.6 in the five where those were compared, while another choice of orbitals often changes a share by 10 to 60% of itself."}, "notes": ["Our DFT code projects the states on free atoms' orbitals, made orthogonal by Löwdin's method, and our own script averages over energy, so counts and shares are approximate.", "A shell's centre is the mean energy of the middle 80% of its filled states, over all its element's atoms, and its marks are the means around their 10% and 90% points. Its count includes its share of the bonds, so a formally empty shell has one too.", "Energies are from the valence-band top, and states are counted down to −12 eV, or −17 for Tl 6s, Tl 6p and Cl 3p. A shell may have gaps between its marks, so its centre is a mean and needn't be a level. Weight in a distant band can pull a mark far out, and the centre too.", "The U lowers the filled states of the shell that it acts on and raises the empty ones, so these figures depend on its size.", "The shares of the highest filled and the lowest empty state are means over any states that are degenerate with them. Those within 0.3 eV can differ, since a flatter band nearby can outweigh that state.", "The rest of the states lies in shells that aren't named, such as most elements' outer s, or in no orbital, as between the atoms. Most metals' empty p shells aren't projected on, so their neighbours' counts and shares take in part of that weight.", "These states are calculated without spin–orbit coupling, which would split Tl 6p.", "The remaining notes are on the crystal's structure and ground state.", "r²SCAN binds monovalent Cu in halides too weakly against divalent Cu and the metal, by 0.3 to 0.5 eV for each Cu atom in our tests against measurement. So it makes the real CuCl, CuBr and CuI unstable, and halides with less Cu too stable.", "r²SCAN+U+rVV10 can choose the wrong magnetic order, or give one to a crystal that really has none."], "caution": "The crystal's structure or ground state is in some doubt; see the notes after the results.", "values": {"filled_shells": {"Tl 6s": {"electrons_per_atom": 2.0, "centre_eV": -3.03, "lower_mark_eV": -4.5, "upper_mark_eV": -0.8}, "Tl 6p": {"electrons_per_atom": 0.7, "centre_eV": null, "lower_mark_eV": null, "upper_mark_eV": -1.0}, "Cu 3d": {"electrons_per_atom": 9.2, "centre_eV": -3.34, "lower_mark_eV": -4.8, "upper_mark_eV": -1.6}, "Mn 3d": {"electrons_per_atom": 5.2, "centre_eV": -2.87, "lower_mark_eV": -4.3, "upper_mark_eV": -0.7}, "Cl 3p": {"electrons_per_atom": 5.5, "centre_eV": -2.26, "lower_mark_eV": -4.5, "upper_mark_eV": -0.6}}, "shares_within_0.3_eV_of_the_valence_band_top_percent": {"Cl 3p": 76, "Mn 3d": 19, "Tl 6s": 2, "Cu 3d": 1, "the rest": 1}, "shares_within_0.3_eV_of_the_conduction_band_bottom_percent": {"Cl 3p": 58, "Cu 3d": 33, "Mn 3d": 7, "the rest": 2}, "shares_of_the_highest_filled_state_percent": {"Cl 3p": 86, "Mn 3d": 13}, "shares_of_the_lowest_empty_state_percent": {"Cl 3p": 52, "Cu 3d": 39, "Mn 3d": 5, "the rest": 3}, "other_spins_edge_below_the_valence_band_top_eV": 0.51, "other_spins_edge_above_the_conduction_band_bottom_eV": 3.85, "top_and_bottom_have_opposite_spins": false}, "structure": {"cell": {"a": 6.21, "c": 8.587}, "sites": [["Tl", "1a", 0, 0, 0], ["Cu", "1b", 0, 0, 0.5], ["Mn", "2d", "1/3", "2/3", 0.2687], ["Cl", "2d", "1/3", "2/3", 0.0027], ["Cl", "6g", -0.0259, 0.2931, 0.3382]], "relaxed_in": "r²SCAN+U+rVV10 (U = 1.7 eV on Mn)", "starting_structure": "a calculated one from the Alexandria database"}, "ground_state": {"method": "r²SCAN+U+rVV10", "program": "our DFT code", "energy_above_hull_meV_per_atom": 110, "magnetic_order": "ferrimagnetic"}, "notes_on_the_results": {"notes": ["Part of Tl 6p lies far down, among the s bands, which pull its lower mark down to −14.8 eV, and can pull its centre too, which comes out at −4.78 eV, so neither is given as a value.", "The remaining notes are on the crystal's structure and ground state.", "The electrons with a U may settle in several states, and this is the lowest that a search found in this cell.", "The crystal has moments on Cu, which has no U, and in our tests on such compounds so narrow a gap in r²SCAN+U+rVV10 was typically a seventh of HSE06's."]}, "run_times": {"this_property": ["Our DFT code, r²SCAN+U+rVV10 single point with density of states (12 atoms, 144 k-points, 847-point k-mesh for the density of states, spin-polarised): 1.7 min on 16 vCPUs (Intel Xeon)."]}}